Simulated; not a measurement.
{"formula": "CdCr2S4", "space_group": "Fd-3m", "property": "the electronic and static permittivities, Born charges and optical vibrations at Γ", "method": {"name": "the dielectric response, starting from the crystal as relaxed in HSEsol", "program": "our DFT code", "run_in": "HSEsol", "as_run": ["Our DFT code calculated the response to a field and the vibrations at Γ by perturbation theory in HSEsol, for the relaxed crystal, in its magnetic order. The force constants come from a coarser k-mesh than usual, on which soft polar vibrations come out too soft."], "by_quantity": ["birefringence: HSEsol, of the electrons alone, at long wavelengths; in size", "refractive index: HSEsol, of the electrons alone, at long wavelengths"], "in_general": "Perturbation theory gives the electronic permittivity and, except in most magnets, the Born charges. Where it can't take the ground state's functional, another stands in. Harmonic vibrations give the ions' part. Against measurements, r²SCAN's electronic permittivity was typically 5% off (HSE06's 2%), at worst 31% high or 66% low, and the top frequency 3%. Across 120 crystals, r²SCAN's static permittivity was typically 4% off below 20, and 21% above. Our DFT code gives the electrons' response and force constants. A repeat uses VASP. Our own scripts take slopes where runs give only forces or Berry phases, impose symmetry and sum rules, find the modes, and apply Gonze and Lee's formulas."}, "caution": "Some of these results are doubtful; see the notes after them.", "structure": {"origin_choice": 2, "cell": {"a": 10.176}, "sites": [["Cd", "8a", 0.125, 0.125, 0.125], ["Cr", "16d", 0.5, 0.5, 0.5], ["S", "32e", 0.2653, 0.2653, 0.2653]], "relaxed_in": "HSEsol", "starting_structure": "a measured one from the Crystallography Open Database"}, "values": {"electronic_permittivity": 7.53, "static_permittivity": 10.1, "refractive_index": 2.745, "birefringence": 0, "lowest_optical_vibration_at_Γ_in_cm⁻¹": 101, "highest_vibration_at_Γ_without_the_longitudinal_shift_in_cm⁻¹": 399, "highest_vibration_at_Γ_with_the_longitudinal_shift_in_cm⁻¹": 404}, "notes_on_the_results": {"notes": ["Our DFT code calculated the response to a field and the vibrations at Γ by perturbation theory in HSEsol, for the relaxed crystal, in its magnetic order. The force constants come from a coarser k-mesh than usual, on which soft polar vibrations come out too soft.", "Electronic permittivity ε∞, with the ions held: 7.53. Well below the gap and above the vibrations, the mean gives a refractive index of 2.745.", "Born charges in e, as means over directions: Cd +2.25, Cr +2.23 (principal values +1.45, +1.45 and +3.79), S −1.68.", "Static permittivity, with the ions free and the cell held: 10.1. Of the 2.61 that the ions add to the mean, 1.48 comes from the vibration at 335 cm⁻¹ (kinetic energy 52% Cr and 48% S), 0.61 from that at 106 cm⁻¹ (52% Cd, 25% S and 23% Cr) and 0.35 from that at 388 cm⁻¹ (63% S and 35% Cr). The polar vibrations' mean frequency, weighted by what each adds and taken over inverse squares, is 190 cm⁻¹.", "Optical vibrations at Γ, without the longitudinal shift, in cm⁻¹: 101 (×3), 106* (×3), 132 (×3), 212 (×2), 246 (×3), 254* (×3), 266 (×2), 286 (×3), 309 (×2), 316, 317 (×3), 335* (×3), 353 (×3), 388* (×3), 391, 399. Those marked * are infrared-active. The lowest one's kinetic energy is 92% Cd, and the highest one's 100% S. With the field that a long polar wave brings, the highest frequency in any direction is 404 cm⁻¹, and that vibration's kinetic energy is 61% S and 37% Cr."]}, "run_times": {"this_calculation": ["Our DFT code, HSEsol DFPT Γ-point phonons with their ground state (14 atoms, 16 k-points, spin-polarised): 8.2 min on 32 vCPUs (AMD EPYC).", "Our DFT code, HSEsol single point (14 atoms, 3×3×3 k-mesh, spin-polarised): 42 s on 16 vCPUs (Intel Xeon).", "Our DFT code, HSEsol DFPT permittivity and Born charges with their ground state (14 atoms, 3×3×3 k-mesh, 6×6×6 k-mesh for the field's response in a reduced basis, 2×2×2 k-mesh for the exact exchange in that response, spin-polarised): 8.3 min on 32 vCPUs (Intel Xeon).", "Together these used 9.0 vCPU-hours."]}}